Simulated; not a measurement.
{"formula": "Mn3Nb(PO4)6", "space_group": "R3", "property": "Bader charges", "method": {"name": "r²SCAN+U (U = 1.7 eV on Mn), with Bader's analysis of the density", "program": "our DFT code", "known_error": "In our tests on over 100 crystals, our DFT code's and VASP's mean charges of an element differed by 0.01 e in the median, and by about 0.3 e at most, in perchlorates, where our DFT code's match a calculation with all the electrons."}, "notes": ["Sites are numbered by element in the order of the structure's list, and are given only where an element's atoms differ by 0.05 e or more.", "A Bader charge is not an oxidation state: in a salt it's usually smaller, and in an alloy it also counts how the atoms share the space.", "Our own script averages the atoms' charges, and gives any maximum of the density on a bond between two like atoms of a non-metal or metalloid to those atoms.", "Electrons between the atoms, as in an electride, count as an atom's unless the density has a maximum there.", "The remaining notes are on the crystal's structure and ground state.", "r²SCAN+U can choose the wrong magnetic order, or give one to a crystal that really has none."], "caution": "The crystal's structure or ground state is in some doubt; see the notes after the results.", "structure": {"cell": {"a": 8.211, "c": 21.699}, "sites": [["Mn", "3a", 0, 0, 0], ["Mn", "3a", 0, 0, 0.2115], ["Mn", "3a", 0, 0, 0.5069], ["Nb", "3a", 0, 0, 0.7205], ["P", "9b", 0.0046, 0.2909, 0.606], ["P", "9b", 0.0137, 0.7289, 0.1104], ["O", "9b", 0.018, 0.821, 0.0489], ["O", "9b", 0.0247, 0.1905, 0.9461], ["O", "9b", 0.0784, 0.2177, 0.2606], ["O", "9b", 0.0825, 0.218, 0.5551], ["O", "9b", 0.1432, 0.4722, 0.3334], ["O", "9b", 0.1497, 0.6887, 0.4374], ["O", "9b", 0.1946, 0.7383, 0.829], ["O", "9b", 0.2107, 0.763, 0.1231]], "relaxed_in": "r²SCAN+U (U = 1.7 eV on Mn)", "starting_structure": "a calculated one from the Alexandria database"}, "values": {"mean_charges_e": {"Mn": 2.17, "Nb": 3.03, "P": 3.9, "O": -1.37}, "charges_of_unlike_sites_e": {"O1": -1.38, "O2": -1.33, "O3": -1.36, "O4": -1.36, "O5": -1.43, "O6": -1.4, "O7": -1.35, "O8": -1.38}, "mean_basin_volumes_Å3": {"Mn": 6.5, "Nb": 8.7, "P": 2.8, "O": 15.2}}, "ground_state": {"method": "r²SCAN+U", "program": "our DFT code", "energy_above_hull_meV_per_atom": 44, "magnetic_order": "ferrimagnetic", "kind_of_order_is_decided_in_this_method": false}, "notes_on_the_results": {"notes": ["The basins leave out 3% of the cell, where the density is under 0.001 electrons per bohr³.", "The remaining notes are on the crystal's structure and ground state.", "The magnetic order is undecided, since the lowest states are too close to rank with confidence.", "The ground state's Fermi level lies less than 0.1 eV below a gap of about 1.8 eV, with 1 hole between them for every 34 atoms. A functional without exact exchange, or a high symmetry, can spread out a carrier that the real crystal traps.", "The crystal comes out as a metal with its U, which suits insulators: a U favours moments, and an order of charges or orbitals that would open a gap can be missed."]}, "run_times": {"this_property": ["Our DFT code, r²SCAN+U single point with Bader charges (34 atoms, 6×6×6 k-mesh, spin-polarised): 3.0 min on 16 vCPUs (AMD EPYC)."]}}